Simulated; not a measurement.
{"series": "Exchange of hydroxide, oxide or water for C₂H₅NO₂, to give Ta(V) with 1 × glycinate, at a net charge of q", "what_changes": "the net charge q, by protons", "about": "These values are gathered from the members' own records, and the series may have further members that aren't given here. A pair of members is compared in the methods that have both. The methods disagree on it if two put it in opposite orders, each by more than any stated margin, and it's otherwise too close to tell if one is within that margin. Signs are counted likewise. A percentage is null where the mean size is within the margin. Agreement between methods doesn't show that they're right.", "quantities": [{"quantity": "log₁₀ K of exchange, with 12 outer waters", "methods_and_checks": ["Single points in def2-TZVPD and SMD water, with any CCSD(T) in a local approximation (DLPNO) and near its basis limit, on B3LYP-D4's structures and vibrations of the lowest forms that a learned potential proposed, at 25 °C. Any CCSD(T) has ωB97M-V's outer waters. All methods share their arrangements, which scatter by about 6 kJ/mol a solute, so small differences between members may be chance. We found too few measured constants of this sort to check it. As a rough guide, this is the check of our binding constants. Against 553 binding constants that were measured, or follow from measured constants, ωB97M-V's values with 12 outer waters were 2.5 powers of ten off on average (50% of their mean size), with a mean error of +1.8.", "The local approximation can err more for a metal's oxo ions than for other species. On seven such reactions it was within 0.04 eV of canonical CCSD(T) for four, and off by 1.0, 2.2 and 2.3 powers of ten for the rest, the last being for HMnO₄'s pKa with no outer waters, which it puts at −2.0 against the canonical −4.3 (about 50% off)."], "members": [{"member": "q = 0", "note": "[TaO(OH)₃(H₂O)₂] + C₂H₅NO₂ ⇌ [TaO(C₂H₄NO₂)(OH)₂(H₂O)] + 2 H₂O.", "ωB97M-V": 3.0, "PBE0-D3(BJ)": 3.5, "r²SCAN-D4": 1.9, "CCSD(T)": 3.6}, {"member": "q = −1", "note": "[TaO(OH)₄(H₂O)]⁻ + C₂H₅NO₂ ⇌ [TaO(C₂H₄NO₂)(OH)₃]⁻ + 2 H₂O.", "ωB97M-V": 3.8, "PBE0-D3(BJ)": 4.6, "r²SCAN-D4": 3.2, "CCSD(T)": 4.2}], "agreement": {"margin": 0.5, "all methods": {"on_each_member's_sign": {"agree": 2, "disagree": 0}, "on_each_pair's_order": {"agree": 1, "disagree": 0}}, "PBE0-D3(BJ) against ωB97M-V": {"on_each_member's_sign": {"agree": 2, "disagree": 0}, "on_each_pair's_order": {"agree": 1, "disagree": 0}, "mean_difference": 0.65, "mean_absolute_difference_as_percent_of_the_mean_size": 19.1, "mean_absolute_difference_in_changes_between_members_as_percent_of_their_mean_size": 37.5}, "r²SCAN-D4 against ωB97M-V": {"on_each_member's_sign": {"agree": 2, "disagree": 0}, "on_each_pair's_order": {"agree": 1, "disagree": 0}, "mean_difference": -0.85, "mean_absolute_difference_as_percent_of_the_mean_size": 25.0, "mean_absolute_difference_in_changes_between_members_as_percent_of_their_mean_size": 62.5}, "CCSD(T) against ωB97M-V": {"on_each_member's_sign": {"agree": 2, "disagree": 0}, "on_each_pair's_order": {"agree": 1, "disagree": 0}, "mean_difference": 0.5, "mean_absolute_difference_as_percent_of_the_mean_size": 14.7, "mean_absolute_difference_in_changes_between_members_as_percent_of_their_mean_size": 25.0}}}, {"quantity": "log₁₀ K of exchange, with no outer waters", "methods_and_checks": ["Single points in def2-TZVPD and SMD water, with any CCSD(T) in a local approximation (DLPNO) and near its basis limit, on B3LYP-D4's structures and vibrations of the lowest forms that a learned potential proposed, at 25 °C. Each species' form was chosen by ωB97M-V, allowing for outer waters, and so needn't be its lowest without them, or in another method. We found too few measured constants of this sort to check it. As a rough guide, this is the check of our binding constants. Against 553 binding constants that were measured, or follow from measured constants, ωB97M-V's values with no outer waters were 9.3 powers of ten off on average (185% of their mean size), with a mean error of +9.3.", "The local approximation can err more for a metal's oxo ions than for other species. On seven such reactions it was within 0.04 eV of canonical CCSD(T) for four, and off by 1.0, 2.2 and 2.3 powers of ten for the rest, the last being for HMnO₄'s pKa with no outer waters, which it puts at −2.0 against the canonical −4.3 (about 50% off)."], "members": [{"member": "q = 0", "note": "[TaO(OH)₃(H₂O)₂] + C₂H₅NO₂ ⇌ [TaO(C₂H₄NO₂)(OH)₂(H₂O)] + 2 H₂O.", "ωB97M-V": 6.5, "PBE0-D3(BJ)": 6.7, "r²SCAN-D4": 5.0, "LC-ωPBE-D3(BJ)": 7.2, "CCSD(T)": 7.1}, {"member": "q = −1", "note": "[TaO(OH)₄(H₂O)]⁻ + C₂H₅NO₂ ⇌ [TaO(C₂H₄NO₂)(OH)₃]⁻ + 2 H₂O.", "ωB97M-V": 6.8, "PBE0-D3(BJ)": 6.8, "r²SCAN-D4": 5.3, "LC-ωPBE-D3(BJ)": 7.4, "CCSD(T)": 7.3}], "agreement": {"margin": 0.5, "all methods": {"on_each_member's_sign": {"agree": 2, "disagree": 0}, "on_each_pair's_order": {"agree": 0, "disagree": 0, "too_close_to_tell": 1}}, "PBE0-D3(BJ) against ωB97M-V": {"on_each_member's_sign": {"agree": 2, "disagree": 0}, "on_each_pair's_order": {"agree": 0, "disagree": 0, "too_close_to_tell": 1}, "mean_difference": 0.1, "mean_absolute_difference_as_percent_of_the_mean_size": 1.5, "mean_absolute_difference_in_changes_between_members_as_percent_of_their_mean_size": null}, "r²SCAN-D4 against ωB97M-V": {"on_each_member's_sign": {"agree": 2, "disagree": 0}, "on_each_pair's_order": {"agree": 0, "disagree": 0, "too_close_to_tell": 1}, "mean_difference": -1.5, "mean_absolute_difference_as_percent_of_the_mean_size": 22.6, "mean_absolute_difference_in_changes_between_members_as_percent_of_their_mean_size": null}, "LC-ωPBE-D3(BJ) against ωB97M-V": {"on_each_member's_sign": {"agree": 2, "disagree": 0}, "on_each_pair's_order": {"agree": 0, "disagree": 0, "too_close_to_tell": 1}, "mean_difference": 0.65, "mean_absolute_difference_as_percent_of_the_mean_size": 9.8, "mean_absolute_difference_in_changes_between_members_as_percent_of_their_mean_size": null}, "CCSD(T) against ωB97M-V": {"on_each_member's_sign": {"agree": 2, "disagree": 0}, "on_each_pair's_order": {"agree": 0, "disagree": 0, "too_close_to_tell": 1}, "mean_difference": 0.55, "mean_absolute_difference_as_percent_of_the_mean_size": 8.3, "mean_absolute_difference_in_changes_between_members_as_percent_of_their_mean_size": null}}}, {"quantity": "the product's shortest bond from the centre to that ligand, in Å", "methods_and_checks": ["B3LYP-D4 in C-PCM water, with no outer waters. Each species' form was chosen by ωB97M-V, allowing for outer waters, and so needn't be its lowest without them, or in another method."], "members": [{"member": "q = 0", "note": "In [TaO(C₂H₄NO₂)(OH)₂(H₂O)].", "B3LYP-D4": 2.087}, {"member": "q = −1", "note": "In [TaO(C₂H₄NO₂)(OH)₃]⁻.", "B3LYP-D4": 2.247}]}]}